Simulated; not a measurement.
{"formula": "YGa2Al2", "space_group": "I4/mmm", "property": "electric field gradients and quadrupole couplings", "method": {"name": "r²SCAN", "program": "dft", "known_error": "In our tests on 74 crystals, 83 quadrupole couplings of various elements lay typically 10% from the measured ones, and within 25% four times in five, though small ones can be far off."}, "notes": ["The gradients are for atoms at rest. Vzz is the tensor's principal value of largest size. A coupling is the size of eQVzz/h, for the isotope's tabulated quadrupole moment Q (Stone, IAEA, INDC(NDS)-0833, 2021)."], "caution": "Some of these results are doubtful; see the notes after them.", "structure": {"cell": {"a": 4.132, "c": 11.035}, "sites": [["Y", "2a", 0, 0, 0], ["Ga", "4e", 0, 0, 0.3898], ["Al", "4d", 0, 0.5, 0.25]], "relaxed_in": "r²SCAN", "starting_structure": "a calculated one from the Alexandria database"}, "values": {"sites": {"Y": {"Vzz_1e21_V_per_m2": 1.64, "asymmetry": 0.0}, "Ga": {"Vzz_1e21_V_per_m2": 2.13, "asymmetry": 0.0, "isotope": "69Ga", "quadrupole_coupling_size_MHz": 8.83, "highest_NQR_line_MHz": 4.41}, "Al": {"Vzz_1e21_V_per_m2": -0.78, "asymmetry": 0.0, "Vzz_axis": "along c", "isotope": "27Al", "quadrupole_coupling_size_MHz": 2.77, "highest_NQR_line_MHz": 0.831}}}, "ground_state": {"method": "r²SCAN", "program": "dft", "energy_above_hull_meV_per_atom": 27, "magnetic_order": "none"}, "notes_on_the_results": {"notes": ["By Löwdin's projections, Al's p orbital along the axis of Vzz holds 0.74 electrons, and the two across it 0.65 each on average. These counts move charge from anions to cations, so they compare only between sites with like neighbours, and to about 0.03 electron. In our tests an imbalance of under 0.2 electron followed the gradient poorly.", "At Y and Ga, a coarser mesh of k-points may change the gradient by up to a quarter, or by 0.04 × 10²¹ V/m² where it is small."]}, "run_times": {"this_property": ["r²SCAN single point with electric field gradients, 2 runs (5 atoms): 9 s (1,944 k-points) and 16 s (4,000 k-points) on 4 vCPUs (AMD EPYC).", "r²SCAN single point (5 atoms, 864 k-points): 7 s on 4 vCPUs (AMD EPYC).", "Together these used 2.1 vCPU-minutes."]}}